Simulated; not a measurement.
{"formula": "Cu2B2SeS3", "space_group": "C2", "property": "second-order optical susceptibility", "method": {"name": "r²SCAN perturbation theory to third order, for the electrons at low frequency with the ions held", "program": "The DFT code, with our own scripts for the figures over directions", "known_error": "In our tests on 17 crystals with gaps over 1.5 eV in r²SCAN, a main entry was typically 15% from the one measured with infrared light and at worst 3 times it, in NaNO₂, and small entries were far rougher."}, "notes": ["The response has local fields but no excitons, and keeps r²SCAN's own gap, which is about 1.8 eV on its k-mesh, though a mesh can miss the band edges.", "d is half of χ⁽²⁾, in Voigt's notation with x along a, y along b and z normal to both. Symmetry, and Kleinman's at low frequency, gives the entries that aren't listed, and all change sign in the inverted crystal.", "A powder's d is Kurtz and Perry's root mean square over orientations, which ignores phase matching. The largest d is a size, without its sign.", "Copper's filled 3d levels lie too high in r²SCAN, which often makes the gap far too narrow, so the electrons' response may be several times too large.", "The remaining notes are on the crystal's structure and ground state.", "r²SCAN puts Cu's and Ag's filled d levels too high, so such a compound's gap is typically 0.6 to 1.1 eV too narrow, and can close."], "structure": {"cell": {"a": 10.436, "b": 5.014, "c": 5.116, "beta": 118.37}, "sites": [["Cu", "4c", 0.1335, 0, 0.8728], ["B", "4c", 0.1283, 0.5226, 0.3879], ["Se", "2a", 0, 0.3104, 0], ["S", "2b", 0, 0.7168, 0.5], ["S", "4c", 0.2499, 0.7674, 0.3059]], "relaxed_in": "r²SCAN", "starting_structure": "a calculated one from the Open Quantum Materials Database"}, "values": {"powder_d_pm_per_V": 8.8, "largest_d_with_pump_and_harmonic_polarised_alike_pm_per_V": 14.4, "light_polarised_for_that_d": "at θ = 44° from z and φ = 62° from x", "d_pm_per_V": {"d23": -8.13, "d14": -7.54, "d16": 4.51, "d22": -4.26}, "refractive_indices_for_light_polarised": {"at θ = 86° from z and φ = 0° from x": 2.802, "along b": 2.837, "at θ = 4° from z and φ = 180° from x": 2.887}, "miller_ratio_pm_per_V": 0.025}, "ground_state": {"method": "r²SCAN", "program": "dft", "energy_above_hull_meV_per_atom": 21, "magnetic_order": "none"}, "notes_on_the_results": {"notes": ["Miller's ratio is the powder's d over the cube of the mean linear susceptibility. The run bounds its own numerical error at 0.01 pm/V in an entry of d."]}, "run_times": {"this_property": ["r²SCAN DFPT Raman tensors and χ⁽²⁾ with their ground state (8 atoms, 5×5×5 k-mesh, 7×7×7 k-mesh for the density and further k-points of its own for the field's response): 92 s on 16 vCPUs (AMD EPYC)."]}}